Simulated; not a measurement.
{"formula": "NaRhO2", "space_group": "R-3m", "property": "point defect", "of": {"defect": "Ca on Na's site"}, "method": {"name": "HSE06 supercell at one k-point, with the atoms held where r²SCAN left them after a search in PBEsol, and corrected for its size", "program": "VASP 6.6.1, with our DFT code for the band gap and the permittivities, and pydefect 0.10.1 for the correction"}, "notes": ["Charges from +1 to −1 were calculated, in a supercell of 80 atoms whose images lie 10.3 Å apart. There, at one mean-value k-point, away from Γ, VASP relaxed nine defect structures with PBEsol, and then, with r²SCAN, the best at each charge that the defect held. A relaxation stops, often at its first step in the second functional, once it is predicted to gain under 4 meV more in the first or 8 meV in the second, and that gain is counted. One that runs out of steps may have up to 50 meV left. The size correction (after Kumagai and Oba) uses a static permittivity of 6.0 to 11.0 by axis.", "Only the nearest neighbours are listed, so longer bonds may be left out.", "In such a compound of Rh, HSE06's gap may be too wide as well as too narrow, and the levels' depths err with it.", "The remaining notes are on the crystal's structure and ground state.", "In our tests on compounds of Rh, Ir, Pd, Pt or Au with oxygen or a halogen, the gap in r²SCAN was typically 30 to 50% narrower than HSE06's, which may itself be too wide."], "caution": "Some of these results are doubtful; see the notes after them.", "values": {"host_band_gap_eV": 3.22, "stable_charges": [1, 0], "further_charges_may_be_stable": true, "transition_levels": [{"charges": "+1/0", "above_valence_band_eV": 2.52, "below_conduction_band_eV": 0.69}]}, "structure": {"cell": {"a": 3.116, "c": 15.318}, "sites": [["Na", "3a", 0, 0, 0], ["Rh", "3b", 0, 0, 0.5], ["O", "6c", 0, 0, 0.2337]], "relaxed_in": "r²SCAN", "starting_structure": "a measured one from the Crystallography Open Database"}, "ground_state": {"method": "r²SCAN", "program": "our DFT code", "energy_above_hull_meV_per_atom": 0, "magnetic_order": "none"}, "notes_on_the_results": {"notes": ["VASP then ran HSE06 on two of the defect's structures and on the perfect cell, with the atoms held. Those are the states that were stable in r²SCAN or might become so, and the hybrid hasn't tested any other charge. The valence-band top is the perfect cell's highest level, moved by r²SCAN's step from its k-point to the true top, and the gap of 3.2 eV is HSE06's by our DFT code.", "As the Fermi level rises through the gap, the defect's charge goes from +1 to 0. (+1/0) lies 2.52 eV above the valence-band top and 0.69 eV below the conduction-band bottom. No negative state was found to be stable in the gap (but no starting structure put a second electron into the first one's distortion).", "Counting from the valence-band top, the study from r²SCAN's energies, in the same gap, has (+1/0) at 2.49 eV. That study's energy at a charge of 0 isn't plain r²SCAN's, whose self-interaction tends to spread a carrier. The trapped electron's energy is taken from its orbital, as calculated in the same structure without that carrier.", "At a charge of +1, it has 6 O at 2.34 Å, where Na had 6 O at 2.36 Å. At a charge of 0, with one unpaired electron and 77% of the atoms' spin on one Rh, it has 6 O at 2.29 to 2.39 Å, where Na had 6 O at 2.36 Å.", "With self-interaction taken out, the study in r²SCAN traps an electron 0.73 eV from the conduction-band bottom, at a charge of 0. Methods can differ by half an eV or more on such a carrier, even on one structure.", "At a charge of −1 the extra electrons spread widely from each of the search's usual starting structures that settled in PBEsol, whose conduction band lies too low. So three distorted starting structures were relaxed again at a k-point where that band lies 0.21 eV higher. None gave a settled structure with those electrons localised in the gap. A DX centre isn't ruled out."], "on_the_method": {"known_error": "Twenty donors' levels were 0.13 eV from measured ones on average, but the eight deeper than 0.1 eV were 0.3 off and the worst 1.2."}}, "run_times": {"this_property": ["Our DFT code, r²SCAN single point (4 atoms, 256 k-points): 4 s on 4 vCPUs (Intel Xeon).", "Our DFT code, HSE06 single point with band energies (4 atoms, 256 k-points, bands at 3 k-points): 19 s on 16 vCPUs (Intel Xeon).", "Our DFT code, r²SCAN single point with band energies (4 atoms, 500 k-points, bands at 4 k-points): 5 s on 4 vCPUs (Intel Xeon).", "Our DFT code, r²SCAN DFPT Γ-point phonons, permittivity and Born charges with their ground state (4 atoms, 432 k-points, further k-points of its own for the field's response): 22 s on 4 vCPUs (AMD EPYC).", "pydefect, finite-size charge corrections, 12 runs: 2 to 4 s each on 4 vCPUs (AMD EPYC), summing to 34 s.", "Its runs, timed or not, include those on the perfect crystal, and the semilocal search for the defect's structures."]}}